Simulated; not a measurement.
{"property": "capture of carriers at a defect's level", "host": "β-Si₃N₄", "formula": "Si3N4", "space_group": "P6_3/m", "defect": "Re on a site of Si", "symbol": "Re_Si", "level": "(-3/-4)", "series": ["Capture at the levels of Re_Si in β-Si₃N₄", "Capture at the (-3/-4) level of Re_Si in β-Si₃N₄, alone and with a neighbouring defect", "Capture at the (-3/-4) level of defects on a site of Si in β-Si₃N₄", "Capture at the (-3/-4) level of Re on a cation's site, in several hosts"], "method": "Every value is calculated by DFT, and not measured, in our plane-wave PAW DFT code. Each is under its method's name: the screened hybrid HSE06; DD-r²SCAN, which is r²SCAN with a share of 1/ε∞ = 0.248 of unscreened exact exchange; the middle-range hybrid HISS; or plain r²SCAN, whose gap is too narrow. The cell has 168 sites, on r²SCAN's lattice, with one mean-value k-point and smooth cutoffs centred on 480 eV (HSE06 and HISS) and 510 eV (DD-r²SCAN and r²SCAN). Each charge's start came from a search of many sites, shapes and spins in r²SCAN and HSE06. HSE06 relaxed those starts. To find two states that a downhill path joins, one charge's structure is then given the other charge and relaxed. Each method relaxed both states at those spins, and followed each along the line through the minima, with closed shells kept unpolarised. Lower electronic states were searched for at both minima's structures, and not at the other points. The points take a looser SCF tolerance than the default, which moved a test's energy by under 0.2 meV. Where the carrier leaves its orbital on the defect, the difference of the two curves is extended as a straight line. Levels have Kumagai and Oba's correction (Phys. Rev. B 89, 195205), and count from that method's own band edges. The ions beyond the cell are added, as a second vibration that a point charge displaces, to the relaxation energies, Huang–Rhys factors, light, barriers and cross-sections. Cross-sections follow Alkauskas, Yan and Van de Walle (Phys. Rev. B 90, 075202), on each method's anharmonic curves. All take HSE06's electron–phonon coupling with the bands within 26 meV of the edge, uncorrected for the cell's charge, and a point charge's Sommerfeld factor at HSE06's harmonic mean mass. That analysis is by our own code. There is no spin–orbit coupling, dispersion term, vibrational entropy or narrowing of the gap by vibrations.", "lab_check": {"result": "This kind missed most of the marks that were set before it was compared with measurements. Only its levels passed. The figures are HSE06's, mostly for Si, Ge and GaN, and no gate oxide or silicon nitride was checked.", "levels": "Passed in HSE06 and DD-r²SCAN, and missed in the other two. 55 of 57 were found, and missed by 0.13 eV on average (10% of the gap), and by up to 0.67. DD-r²SCAN's missed by 0.13, HISS's by 0.18 and r²SCAN's by 0.28. Differences within a host missed by 0.14 eV, which is 90% of their mean size, though those over 0.2 eV had the right sign in 93% of pairs. The only three in oxides (Ga₂O₃ and ZnO) were all about 0.4 eV too shallow (34 to 71% of their depth). HSE06's gaps of GaN and AlN are 8% too narrow, and the other hybrids' 5 to 16% too wide. Oxides' gaps may be further off.", "relaxation_energies": "Missed. 20 were too large by 0.17 eV on average (53% of the measured mean), as an offset and not a factor, and the other hybrids' were larger still. In GaN about 0.07 eV of that comes from how the measured ones are defined. Changes within a host were good to 28%, and those over 0.1 eV had the right sign in 96% of pairs. Ten phonon energies were 37% too low, largely as they leave out the ions beyond the cell.", "light": "Missed. All 16 energies were too low, by 0.45 eV on average (17%; DD-r²SCAN's missed by 12% and HISS's by 11%) and by up to 1.3 in ZnO, though changes over 0.2 eV within a host all had the right sign. Ten widths in GaN were within 11% on average, but their order was unreliable.", "cross_sections": "Missed badly. 30 of 44 got a value. The 16 that release under three times their relaxation energy were off by a median factor of 10, and by up to 10⁵. The other 14 were off by a median factor of about 6,000, and by up to 10¹⁰ or more, nearly all too low, as were all 7 at attractive centres.", "barriers": "Missed. The cross-sections' own had a value for only 11, which missed by 0.02 eV on average, or as much as their size. Of the 16 classical barriers on the curves, 8 were under 0.1 eV, and the rest were 0.12 to 2.3 eV. So a high barrier or a small cross-section here doesn't show that the real capture is slow."}, "known_error": "A random sample, of 69 levels of 25 defects, was repeated in HSE06 in a cell about twice as large, at one k-point. In gaps over 2 eV the levels moved by 0.3% of the gap on average, the relaxation energies by 1.5% of their mean and the barriers by 5% of theirs. In narrower gaps those were 1.3%, 7% and 27%, the last mostly in a few cases. Cross-sections typically moved under twofold, but at worst by over 10⁵ (in Ge). By the later, fuller set of those repeats, about one in nine distances between the minima, and one in seven Huang–Rhys factors, moved by 10% or more. Searching 26 crossings in all coordinates changed their barriers by about 20% of their mean, and lowered 5 by over 0.1 eV. In a small cell, VASP's HSE06 repeated 172 sums of the two relaxation energies to 0.3% of their mean in the wider gaps, and to 0.5% in the narrower. In one more it ended in another electronic state, and was 55% higher. A barrier that rests on an extended curve is rough. Searching 47 defects again, with three times the random moves, found a state that was over 0.1 eV lower at 5 of their 154 stable charges (3%), all in oxides.", "definitions": "Q is the mass-weighted distance along the straight line from the higher charge's minimum (x = 0) to the lower's (x = 1). A charge's relaxation energy is its energy at the other's structure above its own minimum. Its phonon energy is from the cell's curvature along Q about that minimum, and its Huang–Rhys factor counts the phonons in its relaxation. A barrier on the curves is the least classical energy at which the two states meet, with the carrier at its band's edge. Tunnelling or a crossing off the line can make a real activation energy far lower, and a repulsive centre's field adds to it. Marcus's is (released − λ)²/4λ, for the mean relaxation energy λ, where the two are within twofold. A capture is inverted if it releases more than the final charge's relaxation energy. Light's energies are vertical ones, between the level and that band's edge. They're given where they lie in the gap and both charges keep the carrier on the defect, and don't show that it glows. A width is at half height, for a Gaussian. It takes one vibration along the line for all those in the cell, and so is narrower than they would give wherever soft and stiff ones both take part. A cross-section is for direct capture by many phonons alone, into one final structure, and is the coefficient over √(3kT/m), with the density-of-states mass. It leaves out capture through excited or hydrogen-like states, other vibrations, Auger capture and light, so a real one can be far larger. The carrier is taken to be in its band, though many oxides trap holes by themselves. A host's atom between the sites, with an empty site beside it, has sometimes just swung aside by about 1 Å, with its bonds whole. A small v is a vacancy.", "notes_with_values_in_HSE06_unless_they_name_another_method": ["Some of these results are doubtful; see the notes after them."], "band_gap_eV": {"HSE06": 5.77, "DD-r²SCAN": 6.95, "HISS": 6.62, "r²SCAN": 4.99}, "level_above_valence_band_eV": {"HSE06": 5.34, "DD-r²SCAN": 5.9, "HISS": 5.93, "r²SCAN": 4.68}, "distance_between_the_minima_u½Å": {"HSE06": 1.9, "DD-r²SCAN": 3.11, "HISS": 3.44, "r²SCAN": 3.08}, "longest_move_of_an_atom_Å": {"HSE06": 0.25, "DD-r²SCAN": 0.46, "HISS": 0.51, "r²SCAN": 0.43}, "part_of_each_relaxation_energy_from_ions_beyond_the_cell_eV": 0.21, "states": [{"charge": -3, "net_spin_μB": 0, "structure_in_HSE06": "One N lies between the sites, with 1 Re at 1.68 Å, 3 Si at 2.10 to 2.47 Å and 3 N at 2.47 to 2.66 Å. One Re lies 0.86 Å from a 4-fold site of Si, with 4 N at 1.68 to 2.34 Å and 2 Si at 2.38 Å. A 3-fold site of N is empty, 1.75 Å from the N and 1.03 Å from the Re. Those two atoms are 1.68 Å apart.", "relaxation_energy_eV": {"HSE06": 1.07, "DD-r²SCAN": 1.21, "HISS": 1.49, "r²SCAN": 1.08}, "phonon_energy_meV": {"HSE06": 47, "DD-r²SCAN": 44, "HISS": 45, "r²SCAN": 41}, "Huang_Rhys_factor": {"HSE06": 20.0, "DD-r²SCAN": 25.0, "HISS": 30.0, "r²SCAN": 23.0}}, {"charge": -4, "net_spin_μB": 1, "structure_in_HSE06": "One N lies between the sites, with 1 Re at 1.78 Å and 1 Si at 1.87 Å. One Re lies about midway between a 4-fold site of Si and a 3-fold site of N, both empty, with 4 N at 1.78 to 2.33 Å and 2 Si at 2.31 to 2.33 Å. Those two atoms are 1.78 Å apart.", "relaxation_energy_eV": {"HSE06": 1.04, "DD-r²SCAN": 1.31, "HISS": 1.15, "r²SCAN": 1.16}, "phonon_energy_meV": {"HSE06": 45, "DD-r²SCAN": 56, "HISS": 32, "r²SCAN": 52}, "Huang_Rhys_factor": {"HSE06": 20.0, "DD-r²SCAN": 21.0, "HISS": 31.0, "r²SCAN": 20.0}}], "electron_capture": {"reaction": "Re_Si(-3) + e⁻ → Re_Si(-4)", "centre": "repulsive", "energy_released_eV": {"HSE06": 0.43, "DD-r²SCAN": 1.05, "HISS": 0.69, "r²SCAN": 0.31}, "barrier_on_the_curves_eV": {"DD-r²SCAN": 0.03, "HISS": 0.07}, "Marcus's_barrier_eV": {"HSE06": 0.09, "DD-r²SCAN": 0.01, "HISS": 0.08, "r²SCAN": 0.15}, "absorbed_light_that_frees_the_carrier_eV": {"HSE06": 1.5, "DD-r²SCAN": 2.26, "HISS": 2.18, "r²SCAN": 1.39}, "doubts_on_the_cross_section": "A point charge overstates the repulsion of so heavy or weakly screened a carrier.", "direct_multiphonon_cross_section_at_300_K_cm²": {"HSE06": 1.3e-23}, "in_HSE06": {"coupling_eV_per_u½Å": 0.022, "coupling_taken_at": "Re_Si(-4)", "Sommerfeld_factor_at_300_K": 1.1e-07, "coefficient_at_300_K_cm³_per_s": 1.8e-16, "cross_section_cm²": {"150 K": "under 1e-24", "450 K": 2e-22}, "its_activation_energy_near_300_K_eV": 0.19}}, "hole_capture": {"reaction": "Re_Si(-4) + h⁺ → Re_Si(-3)", "centre": "attractive", "energy_released_eV": {"HSE06": 5.34, "DD-r²SCAN": 5.9, "HISS": 5.93, "r²SCAN": 4.68}, "barrier_on_the_curves_eV": {"HSE06": "over 2.5", "DD-r²SCAN": "over 2.5", "HISS": "over 2.5", "r²SCAN": "over 2.5"}, "Marcus's_barrier_eV": {"HSE06": "over 2.5", "DD-r²SCAN": "over 2.5", "HISS": "over 2.5", "r²SCAN": "over 2.5"}, "emitted_light_eV": {"HSE06": 4.27, "DD-r²SCAN": 4.69, "HISS": 4.44, "r²SCAN": 3.6}, "its_width_at_0_K_eV": {"HSE06": 0.59, "DD-r²SCAN": 0.49, "HISS": 0.53, "r²SCAN": 0.47}, "doubts_on_the_cross_section": "In HSE06 the capture releases over three times its relaxation energy, where one vibration gives far too little, and other routes usually take over. An attractive centre often captures much faster through its hydrogen-like states.", "direct_multiphonon_cross_section_at_300_K_cm²": {"HSE06": "under 1e-24"}, "in_HSE06": {"coupling_eV_per_u½Å": 0.018, "coupling_taken_at": "Re_Si(-3)", "Sommerfeld_factor_at_300_K": 82.0}}, "agreement_between_methods": {"the_level_lies": {"in the gap's upper half": "HSE06, DD-r²SCAN, HISS and r²SCAN"}, "the_lower_barrier_on_the_curves_is": {"the electron's": "HSE06, DD-r²SCAN, HISS and r²SCAN"}, "the_electron's_capture_is": {"not inverted": "HSE06, DD-r²SCAN, HISS and r²SCAN"}, "the_hole's_capture_is": {"inverted": "HSE06, DD-r²SCAN, HISS and r²SCAN"}, "range_of_λ_among_the_hybrids_as_percent_of_its_mean": 22}, "atoms_in_HSE06": {"orbital_that_takes_the_carrier": "By Löwdin's projections at x = 0.5 and one k-point, which can make like atoms differ, it has 52% on Re1 (mostly d) and 27% on N1 (mostly p), and 1% on the half of the atoms that is furthest from the defect.", "bonds_and_near_distances_that_change_most_Å_from_-3_to_-4": ["Si3–N1 2.096 → 1.866", "Si3–N4 1.857 → 2.084", "N1–Re1 1.675 → 1.777", "Si1–Re1 2.379 → 2.314", "N3–Re1 2.194 → 2.257", "Si2–Re1 2.378 → 2.328"], "columns": "atom | place at x = 0, in Å from the defect's middle | move to x = 1, in Å | moments at x = 0 and 1, in μB | Bader charges likewise", "nearest_atoms": ["N1 | -0.86 0.67 0.00 | -0.03 0.12 -0.08 | 0.00 0.21 | -1.11 -1.37", "Re1 | 0.71 0.10 0.00 | 0.00 -0.08 0.01 | 0.00 0.57 | 1.07 0.77", "Si1 | -0.52 -1.22 1.55 | 0.01 0.00 -0.01 | 0.00 0.03 | 2.28 2.25", "Si2 | -0.52 -1.22 -1.55 | 0.01 -0.01 0.02 | 0.00 0.01 | 2.28 2.24", "Si3 | -2.83 -0.06 0.00 | 0.23 0.11 -0.01 | 0.00 0.03 | 3.17 3.15", "N2 | 1.63 1.30 1.59 | -0.01 0.00 0.01 | 0.00 0.00 | -2.24 -2.26", "N3 | 1.63 1.30 -1.59 | -0.01 0.01 -0.01 | 0.00 0.01 | -2.24 -2.27", "N4 | -4.55 -0.76 0.00 | 0.02 0.01 0.00 | 0.00 0.00 | -2.37 -2.33"]}, "curves_in_HSE06": {"columns": "x | Q in u½Å | the cell's energy in eV above its own minimum, of Re_Si(-3) | of Re_Si(-4). Brackets mark a point that the curve leaves out, as one charge's electrons are changing their state there or before it, and a dash one that wasn't obtained.", "points": ["-1.48 | -2.82 | 2.642 | –", "-1.13 | -2.16 | 1.431 | –", "-0.77 | -1.47 | 0.623 | (2.522)", "-0.39 | -0.75 | 0.153 | 1.602", "0.00 | 0.00 | 0.000 | 0.837", "0.25 | 0.48 | 0.057 | 0.476", "0.50 | 0.95 | 0.224 | 0.214", "0.75 | 1.43 | 0.494 | 0.054", "1.00 | 1.90 | 0.865 | 0.000", "1.40 | 2.67 | 1.674 | 0.149", "1.80 | 3.44 | 2.751 | 0.618", "2.19 | 4.17 | 4.078 | 1.426", "2.57 | 4.89 | 5.725 | 2.635"]}, "host_crystal": {"primitive_cell_Å": ["0.0000 0.0000 -2.9061", "3.8027 -6.5865 0.0000", "-7.6055 0.0000 0.0000"], "supercell_matrix": [[0, 2, 1], [0, 1, -1], [-4, -1, 0]], "nearest_image_Å": 13.2, "means_over_directions_in_r²SCAN": {"optical_permittivity": 4.02, "static_permittivity": 7.75, "mean_longitudinal_optical_phonon_meV": 130}, "masses_of_one_band_and_valley_in_HSE06": {"electron": {"density_of_states": 0.71, "harmonic_mean": 0.47}, "hole": {"density_of_states": 1.0, "harmonic_mean": 0.96}}}, "notes_on_the_results": {"notes_with_values_in_HSE06_unless_they_name_another_method": ["Re_Si(-4) is never the lowest charge (a negative U), by at least 0.14 eV: -3 and -5 are equal at 5.20 eV from the valence band's edge.", "In HSE06, DD-r²SCAN, HISS and r²SCAN the charge correction of Re_Si(-4) is large or fits poorly, so the level is less sure.", "In DD-r²SCAN, HISS and r²SCAN an atom ended over 0.25 Å from its start, so the values are for another structure than HSE06's."]}, "run_times": ["HSE06 relaxation and search for lower electronic states in our DFT code, 3 runs (168 atoms): 22 to 25 s each on one H200.", "HSE06 in our DFT code: both charges' relaxations, the points of both curves, and the searches for lower electronic states (168 atoms): 144 s on one H200.", "HSE06 relaxation of the perfect supercell, and band edges in the primitive cell, in our DFT code (168 atoms): 27 s on one H200.", "HSE06 electron–phonon couplings with the band edges in our DFT code (168 atoms): 82 s on one H200.", "DD-r²SCAN in our DFT code: both charges' relaxations, the points of both curves, and the searches for lower electronic states (168 atoms): 219 s on one H200.", "DD-r²SCAN relaxation of the perfect supercell, and band edges in the primitive cell, in our DFT code (168 atoms): 17 s on one H200.", "HISS in our DFT code: both charges' relaxations, the points of both curves, and the searches for lower electronic states (168 atoms): 239 s on one H200.", "HISS relaxation of the perfect supercell, and band edges in the primitive cell, in our DFT code (168 atoms): 37 s on one H200.", "r²SCAN in our DFT code: both charges' relaxations, the points of both curves, and the searches for lower electronic states (168 atoms): 584 s on 32 vCPUs (AMD EPYC).", "r²SCAN relaxation of the perfect supercell, and band edges in the primitive cell, in our DFT code (168 atoms): 12 s on 32 vCPUs (AMD EPYC)."]}